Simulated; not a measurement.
{"formula": "Li3GeF7", "space_group": "Cm", "property": "relaxed structure and formation energy", "method": {"name": "r²SCAN", "program": "dft", "known_error": "On oxides and halides in our tests, it missed measured formation enthalpies by 0.07 eV per atom and volumes by 1% on average. Its competing phases and elements may have used any of our builds. Put on one zero, their energies agreed within 0.13 meV per atom in nine of ten, but about one magnetic run in fifty ended in another state."}, "notes": ["A learned potential took the relaxation's first steps, and DFT finished it. No distortion of lower symmetry was looked for, except any that an order of spins or orbitals brings, so the crystal may be unstable against one.", "The hull is built from a list of measured and predicted phases of these elements, in the same method. Most of those were relaxed by a learned potential and then loosely by DFT, which in a few left the potential's cell as it was.", "A label such as Li1 counts that element's sites, in the structure's order.", "The formation energy is relative to bcc Li, diamond Ge and F₂ molecules.", "Our list of phases has no other structure of this formula, so none was compared.", "The gap of a halide in r²SCAN is typically 25 to 35% too narrow, by our tests."], "structure": {"cell": {"a": 6.927, "b": 7.393, "c": 5.07, "beta": 103.28}, "sites": [["Li", "2a", 0, 0, 0], ["Li", "4b", 0.136, 0.2232, 0.6466], ["Ge", "2a", 0.5023, 0, 0.074], ["F", "2a", 0.0397, 0, 0.6592], ["F", "2a", 0.2721, 0, 0.1736], ["F", "2a", 0.7272, 0, 0.9491], ["F", "4b", 0.099, 0.3259, 0.3106], ["F", "4b", 0.4154, 0.1758, 0.8216]], "relaxed_in": "r²SCAN", "before_relaxation": {"source": "a calculated one from the Alexandria database", "space_group": "Cm", "cell": {"a": 7.049, "b": 7.527, "c": 5.246, "beta": 105.99}, "sites": [["Li", "2a", 0, 0, 0], ["Li", "4b", 0.1262, 0.2244, 0.6529], ["Ge", "2a", 0.5058, 0, 0.0841], ["F", "2a", 0.0299, 0, 0.6612], ["F", "2a", 0.2763, 0, 0.1752], ["F", "2a", 0.7286, 0, 0.9662], ["F", "4b", 0.1058, 0.326, 0.3207], ["F", "4b", 0.4138, 0.1758, 0.8304]]}}, "values": {"formation_energy_eV_per_atom": -2.933, "energy_above_hull_meV_per_atom": 72, "cohesive_energy_eV_per_atom": 4.27, "band_gap_eV": 6.53, "gap_is_direct": false, "least_direct_gap_eV": 6.58, "density_g_per_cm3": 2.98, "volume_Å3_per_atom": 11.49, "magnetic_order": "none", "dimensions_of_bonding": 3, "is_polar": true, "nearest_neighbours_Å": {"Ge–F": 1.78, "Li–F": 1.79}, "neighbours": {"Li1": "5 F (3 at 1.81 to 1.89 and 2 at 2.58 Å) [2 more F at 2.87 Å]", "Li2": "5 F (4 at 1.79 to 2.07 and 1 at 2.55 Å) [distorted LiF₅ square pyramid]", "Ge": "6 F (3 at 1.78, 1 at 1.81 and 2 at 1.83 Å) [GeF₆ octahedron, angles 86 to 93°]", "F1": "3 Li (2 at 1.79 and 1 at 1.81 Å)", "F2 and F4": "1 Ge at 1.78 Å and 1 Li at 1.83 to 1.89 Å", "F3": "1 Ge at 1.81 Å and 3 Li (1 at 1.85 and 2 at 2.55 Å)", "F5": "1 Ge at 1.83 Å and 3 Li (1 at 1.97, 1 at 2.07 and 1 at 2.58 Å)"}, "shortest_distances_of_other_pairs_Å": {"Li–Li": 2.76, "Li–Ge": 3.27}, "lowest_mixture_of_other_formulas": [{"formula": "Li2GeF6", "space_group": "P4_2/mnm", "share_of_atoms": 0.818, "formation_energy_eV_per_atom": -2.968, "structure_is_from": "the Materials Project"}, {"formula": "LiF", "space_group": "Fm-3m", "share_of_atoms": 0.182, "formation_energy_eV_per_atom": -3.171, "structure_is_from": "the Materials Project"}], "energy_above_that_mixture_meV_per_atom": 72}, "notes_on_the_results": {"notes": ["Through its 5 F, Li1 shares edges with 4 Li, and corners with 4 Ge. Through its 5 F, Li2 shares edges with 2 Li and 1 Ge, and corners with 4 Li (Li–F–Li 107 to 135°) and 2 Ge. Through its 6 F, Ge shares edges with 2 Li, and corners with 8 Li.", "No moments survive from a start with parallel spins.", "The band gap is indirect, from the zone-boundary point k = (0, 1, 0) to Γ. The least direct gap lies at Γ. Here k is in the reciprocal axes of the conventional cell."]}, "run_times": {"relaxation_and_ground_state": ["The learned potential PET-MAD, first guess at the structure, which DFT may not use (11 atoms): 16 s on 4 vCPUs (AMD EPYC).", "r²SCAN single point, 2 runs (11 atoms): 12 s (75 k-points, spin-polarised) and 20 s (320 k-points) on 4 vCPUs (Intel Xeon).", "r²SCAN relaxation (11 atoms, 75 k-points, 6 steps): 16 s on 4 vCPUs (Intel Xeon).", "r²SCAN single point with band energies, 2 runs (11 atoms, 75 k-points): 13 s (bands at 17 k-points) and 35 s (bands at 133 k-points) on 4 vCPUs (Intel Xeon).", "Together these used 7.5 vCPU-minutes."]}}